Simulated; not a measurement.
{"formula": "Ti3VIn2C2", "space_group": "P3m1", "property": "electric field gradients and quadrupole couplings", "method": {"name": "r²SCAN", "program": "dft", "known_error": "In our tests on 74 crystals, none a known magnet or with a U, 83 quadrupole couplings lay typically 10% from the measured ones, but small ones can be far off, and in four salts with nearly degenerate d orbitals Fe's Mössbauer splittings were mostly 1.6 to 3 times too large."}, "notes": ["The gradients are for atoms at rest. Vzz is the tensor's principal value of largest size. A coupling is the size of eQVzz/h, for the isotope's tabulated quadrupole moment Q (Stone, IAEA, INDC(NDS)-0833, 2021). A site's number counts its element's sites in the structure's order.", "Spin–orbit coupling is left out, which can move the gradients at and beside In. In our tests it moved some heavy elements' by next to nothing, and Bi's in Bi₂Se₃ by over half.", "The remaining notes are on the crystal's structure and ground state.", "r²SCAN can give a metal moments that are too large, or that the real one lacks, and can choose the wrong order."], "caution": "Some of these results are doubtful; see the notes after them.", "values": {"sites": {"Ti1": {"Vzz_1e21_V_per_m2": 3.25, "asymmetry": 0.05, "isotope": "49Ti", "quadrupole_coupling_size_MHz": 19.4, "highest_NQR_line_MHz": 4.16}, "Ti2": {"Vzz_1e21_V_per_m2": 3.01, "asymmetry": 0.0, "isotope": "49Ti", "quadrupole_coupling_size_MHz": 18.0, "highest_NQR_line_MHz": 3.86}, "Ti3": {"Vzz_1e21_V_per_m2": 3.22, "asymmetry": 0.01, "isotope": "49Ti", "quadrupole_coupling_size_MHz": 19.2, "highest_NQR_line_MHz": 4.12}, "V": {"Vzz_1e21_V_per_m2": 1.16, "asymmetry": 0.07, "isotope": "51V", "quadrupole_coupling_size_MHz": 1.46, "highest_NQR_line_MHz": 0.313}, "In1": {"Vzz_1e21_V_per_m2": -22.8, "asymmetry": 0.01, "Vzz_axis": "along c", "isotope": "115In", "quadrupole_coupling_size_MHz": 425, "highest_NQR_line_MHz": 70.8}, "In2": {"Vzz_1e21_V_per_m2": -23.4, "asymmetry": 0.0, "Vzz_axis": "along c", "isotope": "115In", "quadrupole_coupling_size_MHz": 436, "highest_NQR_line_MHz": 72.7}, "C1": {"Vzz_1e21_V_per_m2": 0.22, "asymmetry": 0.0}, "C2": {"Vzz_1e21_V_per_m2": -0.04, "asymmetry": 0.3}}}, "structure": {"cell": {"a": 3.107, "c": 13.953}, "sites": [["Ti", "1a", 0, 0, 0], ["Ti", "1a", 0, 0, 0.3481], ["Ti", "1b", "1/3", "2/3", 0.5082], ["V", "1b", "1/3", "2/3", 0.8485], ["In", "1a", 0, 0, 0.682], ["In", "1b", "1/3", "2/3", 0.1742], ["C", "1c", "2/3", "1/3", 0.4279], ["C", "1c", "2/3", "1/3", 0.9207]], "relaxed_in": "r²SCAN", "starting_structure": "a calculated one from the Open Quantum Materials Database"}, "ground_state": {"method": "r²SCAN", "program": "dft", "energy_above_hull_meV_per_atom": 2, "magnetic_order": "antiferromagnetic"}, "notes_on_the_results": {"notes": ["By Löwdin's projections, In1's p orbital along the axis of Vzz holds 1.06 electrons, and the two across it 0.66 each on average; In2's p orbital along the axis of Vzz holds 1.08 electrons, and the two across it 0.66 each on average. These counts move charge from anions to cations, so they compare only between sites with like neighbours, and to about 0.03 electron. In our tests such counts followed large changes of a gradient, but not always those of about 10%.", "At Ti1, Ti2, Ti3, V, C1 and C2, a coarser mesh of k-points may change the gradient by up to a quarter, or by 0.04 × 10²¹ V/m² where it is small.", "The gradients are those of the magnetic state, whose order, uneven filling of the orbitals or slight distortion can give a site a gradient or an asymmetry that the structure's symmetry forbids. Where it makes a site's atoms differ, the largest is given. Vzz runs from +0.82 to +1.16 at V and from −0.04 to +0.04 at C2. An NQR line leaves out the hyperfine field of that order, which would split it."]}, "run_times": {"this_property": ["r²SCAN single point with electric field gradients, 2 runs (32 atoms, spin-polarised): 2.6 min (120 k-points) and 4.5 min (216 k-points) on 16 vCPUs (AMD EPYC).", "r²SCAN single point (32 atoms, 256 k-points, spin-polarised): 5.9 min on 16 vCPUs (AMD EPYC).", "Together these used 3.5 vCPU-hours."]}}